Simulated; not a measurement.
{"formula": "Sc2Ni3P4", "space_group": "P-4m2", "property": "plasma frequency and Fermi velocity", "method": {"name": "r²SCAN", "program": "The DFT code and BoltzTraP2 26.3.1", "known_error": "In our tests on 28 metals, its plasma frequencies missed the measured ones by 13% in the median and were mostly too high, most of all in the magnets Fe and FeSn, at 1.7 and 2.6 times the measured."}, "notes": ["BoltzTraP2 interpolated the bands from 396 irreducible k-points. The sums over the Fermi surface are at 300 K, without spin–orbit coupling. The plasma frequency is Drude's, unscreened. All electrons are taken to have one mean free path λ, which isn't calculated. Correlations that make electrons heavier are left out."], "values": {"plasma_frequency_eV": 3.55, "rms_fermi_velocity_1e5_m_per_s": 4.64, "resistivity_times_mean_free_path_1e-16_ohm_m2": 18.8, "lowest_plasma_frequency_eV": 3.22, "highest_plasma_frequency_eV": 3.7, "resistivity_times_mean_free_path_along_best_axis_1e-16_ohm_m2": 17.7, "resistivity_times_mean_free_path_along_worst_axis_1e-16_ohm_m2": 21.3}, "structure": {"cell": {"a": 3.696, "c": 9.156}, "sites": [["Sc", "2g", 0, 0.5, 0.2598], ["Ni", "1a", 0, 0, 0], ["Ni", "1b", 0.5, 0.5, 0], ["Ni", "1c", 0.5, 0.5, 0.5], ["P", "2g", 0, 0.5, 0.6258], ["P", "2g", 0, 0.5, 0.8664]], "relaxed_in": "r²SCAN", "starting_structure": "a calculated one, made by putting other elements into a structure from the Materials Project or the Crystallography Open Database and relaxing it with the learned potential PET-OMat"}, "ground_state": {"method": "r²SCAN", "program": "dft", "energy_above_hull_meV_per_atom": 11, "magnetic_order": "none"}, "notes_on_the_results": {"notes": ["The plasma frequency is 3.70 eV in the ab plane and 3.22 along c, with a root mean square of 3.55. On their own k-mesh, these sums have 0.31 states per eV and atom at the Fermi level.", "The resistivity times λ is 17.7 × 10⁻¹⁶ Ω m² in the ab plane and 21.3 along c, with a harmonic mean of 18.8."]}, "run_times": {"this_property": ["r²SCAN single point with band energies, 2 runs (9 atoms, 384 k-points): 17 s (bands at 72 k-points) and 24 s (bands at 165 k-points) on 4 vCPUs (AMD EPYC).", "r²SCAN single point with band energies, 3 runs (9 atoms, 384 k-points): from 13 s (bands at 396 k-points) to 18 s (bands at 320 k-points) on 16 vCPUs (AMD EPYC), summing to 46 s.", "BoltzTraP2, band interpolation and Boltzmann transport, 3 runs (9 atoms, 4 bands): from 3 s (72 irreducible k-points) to 3 s (396 irreducible k-points) on 4 vCPUs (AMD EPYC), summing to 9 s.", "Together these used 16 vCPU-minutes."]}}